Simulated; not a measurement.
{"step": "Me-amd* + CH3CH2OH* → HMe-amd* + CH3CH2O*", "abbreviations": {"HMe-amd": "N,N'-dimethylacetamidine, C4H10N2", "Me-amd": "N,N'-dimethylacetamidinate, C4H9N2"}, "face": "Cu(111)", "about": "Part of a network of reactions for the thermal atomic layer deposition of Cu on itself. The slab was cut from the crystal at rev-vdW-DF2's lattice (a = 3.608 Å), and is 6.2 Å thick, with its lowest 50% of atoms held. In rev-vdW-DF2's tests of this slab with Cl, CO and an adatom, a finer k-mesh than the energies' moved an energy of adsorption by up to 0.02 eV (1.4%), a wider cell (where the site was the same) by 0.03 eV (2.2%), and more held layers by 0.04 eV (3.0%), where the percentages are of those energies' mean size.", "method": "Plane-wave PAW DFT in our DFT code. rev-vdW-DF2 made the structures and vibrations, from starts that learned potentials proposed, and r²SCAN+rVV10, optB88-vdW and RPBE are single points on those structures. optB88-vdW is close kin to rev-vdW-DF2, so their agreement shows little, and RPBE has no dispersion, so it binds large fragments too weakly. A star marks what is adsorbed. Each fragment is alone in its cell on a clean face, where a film that grows is crowded and rough. Energies are electronic, with no zero-point energy unless they say so. The slab is Cu64, with its lowest 32 atoms held, in a cell of 0.90 nm² by 25 Å, with a dipole correction. Its k-mesh is 2×2 shifted for structures and 4×4 shifted for energies, which are extrapolated from a Gaussian smearing of 0.2 eV. Each energy had a search for lower electronic states. rev-vdW-DF2's also tested for a magnet, and the other methods have spin only where it found one. Wavenumbers are with the slab held still, so by the reduced mass the stretch of a bond to one of its atoms is too low, by up to about half where that atom is much the lighter. Reactants and products are each at their lowest found, and apart, from runs that aren't among those timed here. Atoms count as bonded within 1.22 times the sum of their covalent radii plus 0.1 Å, and hollows of different stacking aren't told apart.", "search": "The learned potential PET-MAD began 18 scans and 40 guesses with the bonds half made, and refined the lowest, which it also tried at 24 other places. Another learned potential climbed from 32 copies of the lowest tops. DFT tried 3 of the lowest paths, and a lower one may exist. Moves between sites and conformers are taken to be faster than the step. One calculator jumped between all these structures, which is the likely cause of any warning on its trajectory's energy.", "known_errors": ["Against 15 barriers of small molecules on Ru, Rh, Ir and NiAl, derived from measurements (three are those of functionals that match molecular beams, one of them RPBE), the mean absolute error was 0.41 eV (46% of the mean size) in rev-vdW-DF2, 0.50 (55%) in r²SCAN+rVV10, 0.35 (39%) in optB88-vdW and 0.16 (18%) in RPBE. On average rev-vdW-DF2 put the 7 from the gas 0.56 eV (77%) too low, the 5 splittings on the surface 0.29 eV (31%) too low and the 3 recombinations 0.28 eV (22%) too high. In rev-vdW-DF2, 29 differences between them of over 0.2 eV (0.87 on average) were 58% off, and 86% had the right sign. So rev-vdW-DF2 missed our pass mark (0.2 eV and 25%, with differences under 50% off and 85% right in sign). RPBE met it. Trends between faces are barely tested. No measured case had a halogen, a precursor or a large ligand, or was on Mo or a silicide.", "A random 162 steps were searched again on PET-MAD alone, about three times as hard and from another seed. In rev-vdW-DF2 its top was over 0.1 eV lower (about 14% of a typical barrier) in 24, and that much higher in 11. Only 10 of the lower ones were converged saddles that lead to the products, and those were at most 0.5 eV lower.", "As a test of the program alone, VASP made r²SCAN+rVV10 single points on the same structures for 1099 steps of smaller fragments without spin. Its barriers differed from our DFT code's by a mean 0.004 eV (0.6% of their mean size), and by at most 0.03."], "outcome": "The top is a saddle that was converged on DFT's forces, with a negative curvature along its mode. DFT relaxations from its two sides gave the structures before and after it. Those could stop at 0.05 eV/Å, so either may be a shelf and no true minimum.", "top_above_the_reactants_eV": {"rev-vdW-DF2": 0.0, "r²SCAN+rVV10": -0.04, "optB88-vdW": -0.01, "RPBE": 0.37, "range": "0.41 eV, 390% of their mean size (0.04 eV without RPBE)"}, "reaction_energy_eV": {"rev-vdW-DF2": -0.12, "r²SCAN+rVV10": -0.16, "optB88-vdW": -0.12, "RPBE": -0.06, "range": "0.10 eV, 87% of their mean size (0.04 eV without RPBE)", "signs": "agree"}, "rates": {"about": "By transition-state theory, at kT/h over the highest in free energy of the top and the two sides, with no tunnelling, diffusion or count of equivalent paths. Where two fragments meet, a constant is per site, and is to be multiplied by both coverages. The adsorbate's atoms vibrate harmonically on a rigid slab, with imaginary modes and those under 50 cm⁻¹ raised to that, which understates the entropy of what is loosely bound.", "°C": [200, 300, 400], "forward": {"rev-vdW-DF2_zero_point_change_to_the_top_eV": -0.09, "rev-vdW-DF2_prefactor_over_the_top_at_300_°C_per_s": "1.4e+11", "log10_rate_constant_per_s": {"rev-vdW-DF2": [12.2, 12.0, 11.9], "r²SCAN+rVV10": [12.6, 12.3, 12.1], "optB88-vdW": [12.3, 12.1, 11.9], "RPBE": [8.3, 8.7, 9.1], "range": [4.3, 3.6, 3.0], "range_without_RPBE": [0.4, 0.3, 0.2]}}, "backward": {"rev-vdW-DF2_zero_point_change_to_the_top_eV": -0.12, "rev-vdW-DF2_prefactor_over_the_top_at_300_°C_per_s": "5.0e+11", "log10_rate_constant_per_s": {"rev-vdW-DF2": [11.8, 11.8, 11.7], "r²SCAN+rVV10": [11.7, 11.7, 11.7], "optB88-vdW": [11.8, 11.8, 11.8], "RPBE": [8.3, 8.9, 9.3], "range": [3.5, 2.9, 2.5], "range_without_RPBE": [0.1, 0.1, 0.1]}}}, "in_rev-vdW-DF2": {"apart": {"Me-amd*": "N to 1 Cu (×2)", "CH3CH2OH*": "no bond to the slab", "CH3CH2O*": "O to 3 Cu", "HMe-amd*": "N to 1 Cu"}, "along_the_path": {"before": {"eV_against_the_top_on_the_structures_mesh": -0.04, "parting_O23–H24_Å": 1.03, "forming_N5–H24_Å": 1.6, "bonded": "N to 1 Cu (×2); O to 1 Cu"}, "top": {"eV_against_the_top_on_the_structures_mesh": 0.0, "parting_O23–H24_Å": 1.19, "forming_N5–H24_Å": 1.29, "bonded": "N to 1 Cu (×2); O to 2 Cu"}, "after": {"eV_against_the_top_on_the_structures_mesh": -0.07, "parting_O23–H24_Å": 1.55, "forming_N5–H24_Å": 1.08, "bonded": "N to 1 Cu; O to 2 Cu"}}, "at_the_top": {"bonds_to_the_slab_Å": {"N5–Cu(s)": [2.16], "N11–Cu(s)": [2.02], "O23–Cu(s)": [2.13, 2.18]}, "own_bonds_Å": {"C1–N5": 1.47, "N5–C6": 1.37, "C6–C7": 1.51, "C6–N11": 1.31, "N11–C12": 1.46, "C16–C20": 1.52, "C20–O23": 1.44, "N5–H24": 1.29, "O23–H24": 1.19}, "bader_charge_e": -0.56, "bader_charges_e": {"C1": 0.31, "N5": -1.11, "C6": 0.99, "C7": 0.01, "N11": -1.12, "C12": 0.32, "C16": 0.02, "C20": 0.48, "O23": -1.1}, "work_function_eV": {"clean": 5.02, "with_it": 3.32}, "d_band_centre_of_the_bonded_atoms_when_clean_eV": -2.44, "largest_move_of_a_slab_atom_Å": 0.17, "wavenumbers_cm-1": "582i 38 50 61 75 93 104 122 131 141 174 194 202 211 242 249 266 320 344 405 449 483 519 546 633 776 799 866 955 1000 1017 1021 1074 1074 1089 1099 1118 1123 1138 1255 1308 1338 1349 1353 1376 1392 1403 1410 1420 1426 1427 1429 1436 1443 1447 1454 1481 1553 2877 2881 2889 2914 2921 2940 2945 2952 2966 2969 2988 3003 3008 3061", "structure_Å": "C1 0.00 0.00 2.91; H2 -0.21 0.09 3.99; H3 1.04 -0.33 2.77; H4 -0.08 1.00 2.46; N5 -0.95 -0.88 2.22; C6 -1.18 -2.12 2.76; C7 -0.45 -2.52 4.02; H8 -0.49 -3.60 4.18; H9 0.61 -2.23 3.93; H10 -0.86 -2.02 4.91; N11 -2.03 -2.93 2.16; C12 -2.48 -4.12 2.87; H13 -2.70 -3.92 3.93; H14 -1.76 -4.95 2.80; H15 -3.42 -4.47 2.40; C16 -3.34 2.06 3.53; H17 -2.31 1.93 3.91; H18 -3.33 2.88 2.79; H19 -3.98 2.35 4.37; C20 -3.85 0.79 2.89; H21 -4.88 0.93 2.51; H22 -3.88 -0.05 3.61; O23 -3.03 0.39 1.77; H24 -2.06 -0.24 2.07; Cu(s) -0.94 -0.73 0.07; Cu(s) -2.34 -2.91 0.17; Cu(s) -2.34 1.55 0.06; Cu(s) -3.66 -0.69 0.04"}}, "notes": ["In r²SCAN+rVV10 the top lies below the reactants or the products, so the barrier is only the rise to the higher of those."], "run_times": ["a search for a fragment's poses with the learned potential PET-MAD (79 atoms): 983 s on 16 vCPUs (Intel Xeon).", "a search for a step's saddles with the learned potential PET-MAD (88 atoms): 1,611 s on 16 vCPUs (AMD EPYC).", "rev-vdW-DF2 search for a saddle and its ends in our DFT code, with the learned potential PET-MAD choosing the steps (88 atoms): 758 s on 16 vCPUs (Intel Xeon).", "rev-vdW-DF2 relaxation of a slab in our DFT code (64 atoms): 33 s on 16 vCPUs (AMD EPYC).", "rev-vdW-DF2 single point on a slab in our DFT code, with a search for lower electronic states, 3 runs (64 to 88 atoms): 22 to 658 s each on 16 vCPUs (AMD EPYC).", "r²SCAN+rVV10 single point on a slab in our DFT code, with a search for lower electronic states, 2 runs (64 to 88 atoms): 210 to 404 s each on 16 vCPUs (AMD EPYC, Intel Xeon).", "optB88-vdW single point on a slab in our DFT code, with a search for lower electronic states, 2 runs (64 to 88 atoms): 73 to 89 s each on 16 vCPUs (AMD EPYC, Intel Xeon).", "RPBE single point on a slab in our DFT code, with a search for lower electronic states, 2 runs (64 to 88 atoms): 50 to 179 s each on 16 vCPUs (AMD EPYC, Intel Xeon).", "searches for saddles and their ends with a learned potential, and not DFT (88 atoms): 16 s on one shared H100.", "rev-vdW-DF2 force constants of an adsorbate by finite differences in our DFT code, 4 runs (88 atoms): 760 to 1,154 s each on 16 vCPUs (AMD EPYC, Intel Xeon)."]}